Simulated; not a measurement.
{"material": "amorphous Ta₅₆Si₂₉Hf₁₅ oxide", "family": "optical oxide films and glasses", "design": {"base": "Ta", "second": "Si", "second_percent": 29, "third": "Hf", "third_percent": 15, "fourth": null, "fourth_percent": 0}, "nominal_atomic_percent": {"Hf": 4.57, "O": 69.51, "Si": 8.84, "Ta": 17.07}, "method": "The learned potential PET-MAD-S 1.6 cooled 6 melts of about 100 atoms (starting temperature 4300 to 4500 K) at 94 to 99 K/ps, with its pressure corrected to DFT's, to 45% of their starting temperature, and then to 300 K in a few ps. r²SCAN+rVV10 then relaxed each glass's atoms and volume at 0 K. Springs kept the hot anions from pairing. So fast a quench leaves more disorder than a real glass has, and the composition may really crystallise or unmix. VASP then calculated the cells in r²SCAN+rVV10 at one k-point, without spin. A cell counts as relaxed if no force is over 0.15 eV/Å. A learned potential proposes how the ions follow a strain or a field, and directions in which it slides are pinned. That can leave one cell's modulus a fifth too high. The moduli are Voigt's averages, an upper bound. Neighbours are counted within 1.32 times the cation's usual distance to its three nearest anions, and their means are over the cations. The mean bond length averages each kind of bond's median. The formation energy is from the elements' crystals and molecules, whose runs had their own cutoff and k-meshes, with no correction. The electrons' responses are plain r²SCAN's. The spectrum is of independent electrons on a finer mesh, with the empty bands raised by HSE06's shift. Tauc's line is fitted where α is 30,000 to 200,000 per cm, and no gap is given where it ends well below the cells' lowest transitions. The index is at 633 nm, from ε∞ in a finite field, with that spectrum's dispersion.", "check_against_measurements": {"summary": "Against measurements on dense films and bulk glasses of oxides and oxynitrides, this method's mean error, and its root-mean-square error in a change, were: density 1% low and 5% (45 cases); Young's modulus 18% low and 21% (29 cases); index 1% high and 3% (34 cases); dielectric constant κ 3% low and 37% (76 cases); Tauc gap 13% low and 23% (31 cases, and 1 with no value). Over amorphous materials of all sorts, they were 1% high and 2% for 50 bond lengths, and 1% high and 13% for 53 coordination numbers. No formation energy or thermal conductivity was compared.", "properties": {"density": {"bar": "met", "least_change_taken_as_resolved": "12%"}, "Young's modulus": {"bar": "missed, with an error in a change of 21% (23% among films), against a bar of 11% and 64% for predicting no change", "least_change_taken_as_resolved": "26%"}, "refractive index": {"bar": "missed, with an error in a change of 4.1% among films, against a bar of 3.5% and 19% for predicting no change", "least_change_taken_as_resolved": "7%"}, "dielectric constant κ": {"bar": "missed, with an error in a change of 37% (45% among films), against a bar of 15% and 90% for predicting no change", "least_change_taken_as_resolved": "57%"}, "Tauc gap": {"bar": "missed, with an error in a change of 23%, against a bar of 9% and 39% for predicting no change", "least_change_taken_as_resolved": "26%"}, "mean bond length": {"bar": "missed, with an error in a change of 2.7% among films, against a bar of 2% and 22% for predicting no change", "least_change_taken_as_resolved": "4%"}, "mean coordination number": {"bar": "missed, with an error in a change of 13% (15% among films), against a bar of 10% and 69% for predicting no change", "least_change_taken_as_resolved": "17%"}}}, "density_g_per_cm3": {"mean": 6.193, "standard_error": 0.105, "cells": 6}, "youngs_modulus_gpa": {"mean": 87.57, "standard_error": 2.688, "cells": 6}, "refractive_index": {"mean": 1.899, "standard_error": 0.015, "cells": 4}, "static_dielectric_constant": {"mean": 11.624, "standard_error": 0.557, "cells": 4}, "tauc_gap_ev": {"mean": 4.936, "standard_error": 0.059, "cells": 4}, "mean_coordination": {"mean": 5.142, "standard_error": 0.053, "cells": 6}, "mean_bond_length_angstrom": {"mean": 1.896, "standard_error": 0.004, "cells": 6}, "formation_energy_ev_per_atom": {"mean": -3.094, "standard_error": 0.006, "cells": 6}, "reuss_lower_bound_on_youngs_modulus_gpa": 80.95, "neighbours": {"Hf": {"O": {"number": 6.214, "median_distance_angstrom": 2.088}}, "O": {"Hf": {"number": 0.417, "median_distance_angstrom": 2.088}, "Si": {"number": 0.511, "median_distance_angstrom": 1.626}, "Ta": {"number": 1.329, "median_distance_angstrom": 1.939}}, "Si": {"O": {"number": 4.019, "median_distance_angstrom": 1.626}}, "Ta": {"O": {"number": 5.431, "median_distance_angstrom": 1.939}}}, "spectrum": {"note": "Near and below the gap it includes the defect states that so fast a quench leaves.", "photon_energy_ev": [3.9, 4.4, 4.9, 5.4, 5.9, 6.4, 6.9, 7.4, 7.9], "epsilon_2": [0.0, 0.0, 0.025, 0.403, 1.512, 3.042, 3.831, 3.928, 3.743]}, "notes_on_the_results": {"remarks": ["HSE06's highest filled and lowest empty levels at Γ, which may be a defect's, lie 4.89, 5.16, 4.91, 4.82 eV apart in the cells. It puts the six levels on each side of the gap 1.08 eV further apart, on average, than r²SCAN does.", "Tauc's line is fitted to the cells' mean r²SCAN spectrum of independent electrons, raised by that much, where α is 30,000 to 200,000 cm⁻¹. α first reaches 10,000 cm⁻¹ at 5.15 eV and 100,000 cm⁻¹ at 5.70 eV.", "The cells' own indices are 1.901, 1.856, 1.929, 1.908, and those cells' mean density is 6.141 g/cm³."]}, "run_times": ["melt and quench on the learned potential PET-MAD-S 1.6 (with VASP's single points, to correct its pressure), 6 runs (98 to 102 atoms): 4,485 to 6,664 s each on 4 vCPUs (AMD EPYC, Intel Xeon).", "r²SCAN+rVV10 relaxation in VASP, 6 runs (98 to 102 atoms): 371 to 1,448 s each on 16 vCPUs (AMD EPYC, Intel Xeon).", "r²SCAN response to a field in VASP, 4 runs (98 to 102 atoms): 1,112 to 2,909 s each on 16 vCPUs (AMD EPYC, Intel Xeon).", "r²SCAN+rVV10 force constants in VASP, 4 runs (98 to 102 atoms): 463 to 722 s each on 16 vCPUs (AMD EPYC, Intel Xeon).", "r²SCAN+rVV10 elastic constants in VASP, 6 runs (98 to 102 atoms): 665 to 1,704 s each on 16 vCPUs (AMD EPYC, Intel Xeon).", "HSE06 levels in VASP, 4 runs (98 to 102 atoms): 172 to 331 s each on 16 vCPUs (AMD EPYC, Intel Xeon).", "r²SCAN optical spectrum in VASP, 4 runs (98 to 102 atoms): 542 to 812 s each on 16 vCPUs (AMD EPYC, Intel Xeon)."]}